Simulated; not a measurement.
{"formula": "RhPt2Ge3", "space_group": "R-3c", "property": "electric field gradients and quadrupole couplings", "method": {"name": "r²SCAN", "program": "dft", "known_error": "These runs use's own PAW data, which differ from the ground state's."}, "notes": ["The gradients are for atoms at rest. Vzz is the tensor's principal value of largest size. A coupling is the size of eQVzz/h, for the isotope's tabulated quadrupole moment Q (Stone, IAEA, INDC(NDS)-0833, 2021).", "Spin–orbit coupling is left out, which can move the gradients at and beside Pt. In our tests it moved some heavy elements' by next to nothing, and Bi's in Bi₂Se₃ by over half.", "We haven't compared a gradient at Pt with measurement, so the known error doesn't cover it."], "caution": "Some of these results are doubtful; see the notes after them.", "structure": {"cell": {"a": 6.536, "c": 16.231}, "sites": [["Rh", "6b", 0, 0, 0], ["Pt", "12c", 0, 0, 0.1672], ["Ge", "18e", 0.3399, 0, 0.25]], "relaxed_in": "r²SCAN", "starting_structure": "a calculated one from the Alexandria database"}, "values": {"sites": {"Rh": {"Vzz_1e21_V_per_m2": -5.27, "asymmetry": 0.0}, "Pt": {"Vzz_1e21_V_per_m2": -20.4, "asymmetry": 0.0, "Vzz_axis": "along c (along its bonds to Pt and Rh)"}, "Ge": {"Vzz_1e21_V_per_m2": -4.14, "asymmetry": 0.83, "isotope": "73Ge", "quadrupole_coupling_size_MHz": 19.6, "highest_NQR_line_MHz": 3.08}}}, "ground_state": {"method": "r²SCAN", "program": "dft", "energy_above_hull_meV_per_atom": 77, "magnetic_order": "none"}, "notes_on_the_results": {"notes": ["By Löwdin's projections in the DFT code, Pt's d orbitals hold 8.93 electrons, and dxy + dx²−y² − (dxz + dyz)/2 − dz² is +0.10, with z along the axis of Vzz. These counts move charge from anions to cations, so they compare only between sites with like neighbours, and to about 0.03 electron. A positive imbalance makes Vzz more positive, but uneven p orbitals, which aren't counted, often outweigh it.", "The gradient at Pt is what is left of large parts that cancel.", "At Rh and Ge, a coarser mesh of k-points may change the gradient by up to a quarter, or by 0.04 × 10²¹ V/m² where it is small.", "Where the asymmetry is near 1, Vzz's sign and axis say little."]}, "run_times": {"this_property": ["r²SCAN single point with electric field gradients (12 atoms, 1,024 k-points): 74 s on 4 vCPUs (Intel Xeon).", "r²SCAN single point with electric field gradients on a coarser k-mesh as a check (12 atoms, 432 k-points): 64 s on 4 vCPUs (Intel Xeon).", "r²SCAN single point (12 atoms, 432 k-points): 45 s on 4 vCPUs (Intel Xeon).", "Together these used 12 vCPU-minutes."]}}